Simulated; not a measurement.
{"material": "amorphous Hf₈₅W₁₅ oxide", "family": "optical oxide films and glasses", "design": {"base": "Hf", "second": "W", "second_percent": 15, "third": null, "third_percent": 0, "fourth": null, "fourth_percent": 0}, "nominal_atomic_percent": {"Hf": 26.98, "O": 68.25, "W": 4.76}, "method": "One cell of this glass, which learned potentials quenched from the melt and DFT then relaxed. One cell's values scatter about the glass's. Springs kept the hot anions from pairing. So fast a quench leaves more disorder than a real glass has, and the composition may really crystallise or unmix. VASP then calculated the cells in r²SCAN+rVV10 at one k-point, without spin. A cell counts as relaxed if no force is over 0.15 eV/Å. A learned potential proposes how the ions follow a strain or a field, and directions in which it slides are pinned. That can leave one cell's modulus a fifth too high. The moduli are Voigt's averages, an upper bound. Neighbours are counted within 1.32 times the cation's usual distance to its three nearest anions, and their means are over the cations. The mean bond length averages each kind of bond's median. The formation energy is from the elements' crystals and molecules, whose runs had their own cutoff and k-meshes, with no correction. The electrons' responses are plain r²SCAN's. The spectrum is of independent electrons on a finer mesh, with the empty bands raised by HSE06's shift. Tauc's line is fitted where α is 30,000 to 200,000 per cm, and no gap is given where it ends well below the cells' lowest transitions. The index is at 633 nm, from ε∞ in a finite field, with that spectrum's dispersion.", "check_against_measurements": {"summary": "Against measurements on dense films and bulk glasses of oxides and oxynitrides, this method's mean error, and its root-mean-square error in a change, were: density 1% low and 5% (45 cases); Young's modulus 18% low and 21% (29 cases); index 1% high and 3% (34 cases); dielectric constant κ 3% low and 37% (76 cases); Tauc gap 13% low and 23% (31 cases, and 1 with no value). Over amorphous materials of all sorts, they were 1% high and 2% for 50 bond lengths, and 1% high and 13% for 53 coordination numbers. No formation energy or thermal conductivity was compared.", "properties": {"density": {"bar": "met", "least_change_taken_as_resolved": "12%"}, "Young's modulus": {"bar": "missed, with an error in a change of 21% (23% among films), against a bar of 11% and 64% for predicting no change", "least_change_taken_as_resolved": "26%"}, "refractive index": {"bar": "missed, with an error in a change of 4.1% among films, against a bar of 3.5% and 19% for predicting no change", "least_change_taken_as_resolved": "7%"}, "dielectric constant κ": {"bar": "missed, with an error in a change of 37% (45% among films), against a bar of 15% and 90% for predicting no change", "least_change_taken_as_resolved": "57%"}, "Tauc gap": {"bar": "missed, with an error in a change of 23%, against a bar of 9% and 39% for predicting no change", "least_change_taken_as_resolved": "26%"}, "mean bond length": {"bar": "missed, with an error in a change of 2.7% among films, against a bar of 2% and 22% for predicting no change", "least_change_taken_as_resolved": "4%"}, "mean coordination number": {"bar": "missed, with an error in a change of 13% (15% among films), against a bar of 10% and 69% for predicting no change", "least_change_taken_as_resolved": "17%"}}}, "atoms_in_the_cell": {"Hf": 27, "O": 66, "W": 4}, "density_g_per_cm3": 9.154, "youngs_modulus_gpa": 120.259, "mean_coordination": 6.29, "mean_bond_length_angstrom": 2.073, "formation_energy_ev_per_atom": -3.475, "static_dielectric_constant": 19.285, "refractive_index": 2.124, "tauc_gap_ev": 3.584, "bulk_modulus_gpa": 104.865, "shear_modulus_gpa": 45.94, "electronic_dielectric_constant": 4.348, "hse06_gap_between_levels_at_gamma_ev": 3.654, "failures": [], "structure_from_the_learned_potential": {"cubic_cell_side_angstrom": 10.657, "positions_angstrom": {"Hf": [[5.5, 3.943, 7.515], [9.599, 9.567, 7.685], [2.646, 4.875, 6.249], [7.165, 2.225, 10.386], [9.045, 6.852, 3.073], [0.153, 1.32, 10.268], [7.403, 3.986, 4.205], [5.553, 6.565, 2.235], [1.423, 1.481, 7.01], [6.228, 9.724, 0.618], [3.456, 9.574, 6.526], [2.905, 3.947, 9.792], [7.611, 7.125, 9.885], [0.265, 9.319, 4.185], [10.197, 4.369, 5.786], [6.276, 9.065, 4.374], [4.432, 6.756, 9.275], [4.813, 1.759, 5.226], [8.438, 2.17, 7.414], [2.683, 9.154, 1.228], [10.36, 5.64, 8.495], [1.665, 8.706, 9.108], [7.307, 6.722, 6.494], [3.873, 0.942, 9.755], [4.541, 3.347, 2.056], [6.343, 9.702, 8.072], [9.698, 9.086, 0.742]], "O": [[7.439, 0.126, 4.018], [3.231, 2.05, 3.44], [10.173, 0.953, 7.231], [1.181, 1.746, 1.521], [8.708, 7.316, 1.077], [3.317, 1.053, 6.437], [3.299, 7.6, 2.402], [6.284, 2.16, 6.496], [7.989, 9.227, 10.268], [8.416, 2.56, 2.821], [8.766, 5.626, 9.626], [7.14, 5.615, 2.897], [9.68, 0.45, 1.176], [6.035, 0.673, 9.756], [9.032, 5.898, 6.759], [7.079, 3.247, 8.65], [6.57, 4.904, 5.825], [4.117, 5.233, 10.557], [8.935, 1.718, 9.547], [1.432, 0.545, 4.962], [4.151, 3.549, 5.949], [6.299, 8.678, 2.311], [7.944, 8.158, 7.942], [1.65, 9.99, 7.458], [1.71, 2.039, 9.003], [1.271, 5.011, 9.475], [4.428, 10.356, 8.132], [5.042, 7.47, 4.059], [0.887, 8.425, 0.577], [0.574, 3.127, 3.5], [2.34, 8.502, 4.918], [6.169, 6.063, 8.22], [5.751, 2.781, 3.661], [9.868, 3.669, 7.696], [3.197, 7.965, 7.88], [2.203, 10.463, 10.222], [9.981, 9.164, 5.845], [1.703, 10.234, 2.705], [9.29, 9.195, 2.787], [10.324, 5.427, 2.007], [7.214, 0.68, 1.363], [10.181, 0.735, 3.658], [4.338, 10.337, 0.861], [2.151, 4.279, 1.302], [5.823, 8.644, 6.43], [6.029, 6.667, 0.325], [8.666, 2.952, 5.518], [4.341, 5.137, 2.853], [4.328, 2.714, 8.73], [4.743, 10.352, 4.86], [3.165, 7.908, 10.365], [2.097, 5.528, 4.257], [5.727, 8.507, 9.544], [3.625, 2.39, 0.494], [10.451, 10.088, 9.533], [7.753, 7.652, 4.693], [7.9, 0.113, 7.495], [0.881, 5.648, 6.723], [10.234, 3.252, 0.377], [10.639, 7.746, 8.516], [6.201, 3.37, 1.003], [3.658, 5.079, 8.056], [0.178, 7.431, 3.693], [3.84, 6.464, 5.792], [9.148, 5.118, 4.232], [1.35, 3.217, 6.003]], "W": [[8.571, 0.801, 2.773], [1.529, 1.406, 3.337], [0.494, 3.909, 1.764], [3.123, 7.0, 4.197]]}}, "structure_relaxed_by_dft": {"cubic_cell_side_angstrom": 10.624, "positions_angstrom": {"Hf": [[5.501, 3.946, 7.492], [9.571, 9.539, 7.659], [2.63, 4.858, 6.276], [7.155, 2.243, 10.369], [8.977, 6.843, 3.043], [0.179, 1.31, 10.236], [7.363, 3.984, 4.157], [5.506, 6.574, 2.184], [1.426, 1.477, 6.986], [6.216, 9.688, 0.584], [3.417, 9.535, 6.486], [2.917, 3.93, 9.795], [7.606, 7.092, 9.807], [0.292, 9.258, 4.165], [10.161, 4.376, 5.735], [6.238, 9.04, 4.349], [4.425, 6.742, 9.273], [4.788, 1.764, 5.204], [8.421, 2.166, 7.383], [2.679, 9.148, 1.236], [10.32, 5.582, 8.483], [1.653, 8.666, 9.087], [7.268, 6.707, 6.446], [3.872, 0.936, 9.7], [4.467, 3.399, 2.05], [6.322, 9.686, 8.028], [9.673, 9.06, 0.71]], "O": [[7.411, 0.126, 4.009], [3.187, 2.095, 3.467], [10.151, 0.948, 7.223], [1.226, 1.724, 1.538], [8.685, 7.303, 1.04], [3.321, 1.053, 6.454], [3.32, 7.597, 2.385], [6.27, 2.146, 6.467], [7.969, 9.21, 10.19], [8.387, 2.553, 2.802], [8.713, 5.546, 9.598], [7.087, 5.608, 2.853], [9.68, 0.457, 1.169], [6.035, 0.676, 9.709], [8.99, 5.873, 6.729], [7.065, 3.232, 8.618], [6.533, 4.891, 5.788], [4.125, 5.218, 10.613], [8.918, 1.714, 9.521], [1.467, 0.481, 4.973], [4.126, 3.533, 5.968], [6.276, 8.64, 2.281], [7.904, 8.141, 7.888], [1.622, 9.948, 7.442], [1.739, 2.05, 8.978], [1.269, 4.984, 9.495], [4.394, 10.293, 8.106], [5.055, 7.427, 4.049], [0.898, 8.405, 0.583], [0.524, 3.149, 3.503], [2.349, 8.41, 4.874], [6.152, 6.048, 8.184], [5.696, 2.812, 3.643], [9.857, 3.653, 7.663], [3.185, 7.919, 7.843], [2.176, 10.441, 10.191], [9.965, 9.127, 5.823], [1.708, 10.197, 2.722], [9.262, 9.196, 2.76], [10.309, 5.444, 1.971], [7.206, 0.669, 1.353], [10.164, 0.756, 3.67], [4.331, 10.299, 0.827], [2.208, 4.24, 1.352], [5.802, 8.619, 6.388], [6.025, 6.669, 0.286], [8.637, 2.968, 5.489], [4.279, 5.19, 2.928], [4.347, 2.719, 8.727], [4.705, 10.326, 4.831], [3.162, 7.891, 10.339], [2.04, 5.468, 4.285], [5.701, 8.488, 9.496], [3.629, 2.362, 0.505], [10.422, 10.048, 9.504], [7.73, 7.642, 4.656], [7.883, 0.124, 7.453], [0.87, 5.634, 6.733], [10.216, 3.213, 0.41], [10.566, 7.703, 8.539], [6.158, 3.374, 1.023], [3.652, 5.073, 8.078], [0.152, 7.385, 3.673], [3.858, 6.402, 5.767], [9.103, 5.119, 4.186], [1.345, 3.206, 5.974]], "W": [[8.551, 0.785, 2.759], [1.486, 1.41, 3.358], [0.512, 3.925, 1.774], [3.147, 6.889, 4.156]]}}, "run_times": ["melt and quench on the learned potential PET-MAD-S 1.6 (with VASP's single points, to correct its pressure), 6 runs (97 to 101 atoms): 4,442 to 6,595 s each on 4 vCPUs (AMD EPYC, Intel Xeon).", "r²SCAN+rVV10 relaxation in VASP, 6 runs (97 to 101 atoms): 646 to 2,036 s each on 16 vCPUs (AMD EPYC, Intel Xeon).", "r²SCAN response to a field in VASP, 4 runs (97 to 101 atoms): 2,336 to 4,129 s each on 16 vCPUs (AMD EPYC, Intel Xeon).", "r²SCAN+rVV10 force constants in VASP, 4 runs (97 to 101 atoms): 728 to 1,159 s each on 16 vCPUs (AMD EPYC, Intel Xeon).", "r²SCAN+rVV10 elastic constants in VASP, 6 runs (97 to 101 atoms): 962 to 2,688 s each on 16 vCPUs (AMD EPYC, Intel Xeon).", "HSE06 levels in VASP, 4 runs (97 to 101 atoms): 295 to 502 s each on 16 vCPUs (AMD EPYC).", "r²SCAN optical spectrum in VASP, 4 runs (97 to 101 atoms): 484 to 925 s each on 16 vCPUs (AMD EPYC, Intel Xeon)."]}